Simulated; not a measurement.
{"formula": "CuBrCl3", "space_group": "P-1", "property": "plasma frequency and Fermi velocity", "method": {"name": "r²SCAN+rVV10", "program": "The DFT code and BoltzTraP2 26.3.1", "known_error": "In our tests on 28 metals, its plasma frequencies missed the measured ones by 13% in the median and were mostly too high, most of all in the magnets Fe and FeSn, at 1.7 and 2.6 times the measured."}, "notes": ["BoltzTraP2 interpolated the bands from 1262 irreducible k-points. The sums over the Fermi surface are at 300 K, without spin–orbit coupling. The plasma frequency is Drude's, unscreened. All electrons are taken to have one mean free path λ, which isn't calculated. Correlations that make electrons heavier are left out."], "caution": "Some of these results are doubtful; see the notes after them.", "structure": {"cell": {"a": 6.003, "b": 5.589, "c": 8.342, "alpha": 62.68, "beta": 90.79, "gamma": 79.1}, "sites": [["Cu", "2i", 0.2435, 0.4263, 0.1196], ["Br", "2i", 0.0753, 0.8747, 0.4239], ["Cl", "2i", 0.1033, 0.3187, 0.9193], ["Cl", "2i", 0.3577, 0.5248, 0.3225], ["Cl", "2i", 0.4309, 0.8473, 0.8324]], "relaxed_in": "r²SCAN+rVV10", "starting_structure": "a calculated one from the Alexandria database"}, "values": {"plasma_frequency_eV": 0.42, "rms_fermi_velocity_1e5_m_per_s": 1.61, "resistivity_times_mean_free_path_1e-16_ohm_m2": 510, "lowest_plasma_frequency_eV": 0.05, "highest_plasma_frequency_eV": 0.64, "resistivity_times_mean_free_path_along_best_axis_1e-16_ohm_m2": 241, "resistivity_times_mean_free_path_along_worst_axis_1e-16_ohm_m2": null}, "ground_state": {"method": "r²SCAN+rVV10", "program": "dft", "energy_above_hull_meV_per_atom": 75, "magnetic_order": "none"}, "notes_on_the_results": {"notes": ["The plasma frequency is 0.64 eV at 14° from [1−1−1], 0.34 at 22° from [1−11] and 0.05 at 22° from [11−1], with a root mean square of 0.42. On their own k-mesh, these sums have 0.062 states per eV and atom at the Fermi level.", "The resistivity times λ is 241 × 10⁻¹⁶ Ω m² at 14° from [1−1−1], 597 at 23° from [1−11] and 21000 at 22° from [11−1], with a harmonic mean of 510. A product of over 999 isn't given as a value, since it is only rough, and the k-mesh's noise can make it far too low.", "A plasma frequency under 0.2 eV may be mostly the k-mesh's noise.", "In this method it has few carriers, whose number rests on a slight overlap of the bands, so these figures are only rough.", "The remaining notes are on the crystal's structure and ground state.", "The ground state's bands, in r²SCAN+rVV10, touch or overlap only slightly, and that functional can close a real gap."]}, "run_times": {"this_property": ["r²SCAN+rVV10 single point with band energies, 5 runs (10 atoms, 196 k-points): from 7 s (bands at 170 k-points) to 21 s (bands at 320 k-points) on 16 vCPUs, summing to 74 s.", "BoltzTraP2, band interpolation and Boltzmann transport, 3 runs (10 atoms, 4 bands): from 2 s (170 irreducible k-points) to 6 s (1,262 irreducible k-points) on 4 vCPUs (Intel Xeon), summing to 11 s.", "Together these used 20 vCPU-minutes."]}}